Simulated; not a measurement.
{"formula": "Y2ZrCu", "space_group": "P4/mmm", "property": "magnetic ground state among collinear orders", "method": {"name": "r²SCAN", "program": "dft", "known_error": "On metals with no moment on V to Ni or in an f shell in our tests, it told rightly whether a magnet has a net moment or is an antiferromagnet in 4 of 7, gave moments to 7 of 18 that have no magnetic order, and made weak magnets' moments several times too large. Its competing phases and elements may have used any of our builds. Put on one zero, their energies agreed within 0.13 meV per atom in nine of ten, but about one magnetic run in fifty ended in another state."}, "notes": ["The moments are spins alone, and a site's is that within a sphere whose radius is about 0.4 of its atom's shortest bond."], "caution": "Some of these results are doubtful; see the notes after them.", "structure": {"cell": {"a": 3.394, "c": 8.368}, "sites": [["Y", "2g", 0, 0, 0.2853], ["Zr", "1c", 0.5, 0.5, 0], ["Cu", "1d", 0.5, 0.5, 0.5]], "relaxed_in": "r²SCAN", "starting_structure": "a calculated one from the Alexandria database"}, "values": {"magnetic_order": "antiferromagnetic", "kind_of_order_is_decided_in_this_method": false, "net_moment_μB_per_formula_unit": 0.0, "site_moments_μB": {"Zr": [0.34, -0.34]}, "list_of_orders": [{"order": "the ground state's order (spins opposed in all of the Zr–Zr pairs at 3.39 Å and none at 8.37 Å)", "energy_meV_per_magnetic_atom": -3.6}, {"order": "no moments", "energy_meV_per_magnetic_atom": 0}]}, "ground_state": {"method": "r²SCAN", "program": "dft", "energy_above_hull_meV_per_atom": 98}, "notes_on_the_results": {"notes": ["By their coarse meshes of k-points, the list's energies can be several meV off.", "The magnetic order is undecided, since the lowest states are too close to rank with confidence. The values are for one of them. Spins are opposed in all of the Zr–Zr pairs at 3.39 Å and in none at 4.80 Å. The spins form alternating (110) layers, 2.4 Å apart. DFT often gives a metal weak moments that the real one lacks, so this one's may not be real.", "This is the lowest state found from ten collinear starts. The list's distances and energies, per Zr, are from rougher runs with fewer k-points, on the structure relaxed from parallel spins. With the full k-points, and relaxed only where that promised a gain, this state lies 2.9 meV per Zr below the state without moments. Relaxing this order promised next to no gain, so its structure is the one to which the parallel start relaxed."]}}